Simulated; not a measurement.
{"material": "amorphous Sb₂₉Te₇₁", "family": "infrared chalcogenide glasses", "design": {"base": "Te", "second": "Sb", "second_percent": 29, "third": null, "third_percent": 0, "fourth": null, "fourth_percent": 0}, "nominal_atomic_percent": {"Sb": 29.0, "Te": 71.0}, "method": "One cell of this glass, which learned potentials quenched from the melt and DFT then relaxed. One cell's values scatter about the glass's. The melts were cooled under a load, which was chosen to bring six trial glasses near their measured densities. So fast a quench leaves more disorder than a real glass has, and the composition may really crystallise or unmix. VASP then calculated the cells in r²SCAN+rVV10 at one k-point, without spin. A learned potential proposes how the ions follow a strain or a field, and directions in which it slides are pinned. That can leave one cell's modulus a fifth too high. The moduli are Voigt's averages, an upper bound. Neighbours are counted within 0.4 Å of the sum of their covalent radii but not across four-membered rings, and their means are over the atoms. The mean bond length averages each kind of bond's median. The formation energy is from the elements' crystals and molecules, with no correction. The electrons' responses are plain r²SCAN's. The spectrum is of independent electrons on a finer mesh, with the empty bands raised by HSE06's shift. Tauc's line is fitted where α is 100,000 to 400,000 per cm. The index is at 1550 nm, from that spectrum alone. The index leaves out the defects' absorption, below the Tauc gap or under 0.25 eV in r²SCAN. A nearly gapless cell's index can be a fifth from the others'.", "check_against_measurements": {"summary": "Against measurements on chalcogenide films and glasses, this method's mean error, and its root-mean-square error in a change, were: density 3% low and 4% (32 cases, and 1 with no value); Young's modulus 14% low and 20% (32 cases); index 7% high and 11% (18 cases); dielectric constant κ 4% high and 24% (8 cases, and 2 with no value); Tauc gap 22% low and 29% (27 cases). Over amorphous materials of all sorts, they were 1% high and 2% for 50 bond lengths, and 1% high and 13% for 53 coordination numbers. Between like materials the Tauc gap did no better than predicting no change. There were too few cases to judge dielectric constant κ. No formation energy or thermal conductivity was compared.", "properties": {"density": {"bar": "met", "least_change_taken_as_resolved": "10%"}, "Young's modulus": {"bar": "missed, with an error in a change of 20%, against a bar of 13% and 44% for predicting no change", "least_change_taken_as_resolved": "22%"}, "refractive index": {"bar": "missed, with an error in a change of 11%, against a bar of 3.5% and 22% for predicting no change", "least_change_taken_as_resolved": "13%"}, "mean bond length": {"bar": "missed, with an error in a change of 2.7% among films, against a bar of 2% and 22% for predicting no change", "least_change_taken_as_resolved": "4%"}, "mean coordination number": {"bar": "missed, with an error in a change of 13% (15% among films), against a bar of 10% and 69% for predicting no change", "least_change_taken_as_resolved": "17%"}}, "failed": {"Tauc gap, between like materials": "an error in a change of 29%, against a bar of 9% and 24% for predicting no change"}}, "atoms_in_the_cell": {"Sb": 30, "Te": 73}, "density_g_per_cm3": 5.787, "youngs_modulus_gpa": 19.464, "mean_coordination": 2.369, "mean_bond_length_angstrom": 2.862, "formation_energy_ev_per_atom": 0.029, "refractive_index": 4.659, "tauc_gap_ev": 0.668, "bulk_modulus_gpa": 16.934, "shear_modulus_gpa": 7.438, "hse06_gap_between_levels_at_gamma_ev": 0.4, "failures": ["It gave no response to a field. Its gap in r²SCAN is under 0.25 eV, which is too narrow for a finite field."], "structure_from_the_learned_potential": {"cubic_cell_side_angstrom": 15.144, "positions_angstrom": {"Sb": [[15.045, 15.024, 1.487], [15.048, 11.123, 5.765], [8.505, 9.882, 0.29], [11.073, 6.92, 6.946], [5.338, 12.314, 11.473], [13.342, 2.642, 7.493], [2.048, 7.975, 4.142], [14.704, 3.872, 0.172], [6.644, 6.122, 10.11], [2.433, 10.144, 9.886], [9.401, 11.94, 7.61], [14.86, 4.623, 10.628], [4.833, 4.652, 6.892], [6.291, 0.012, 14.086], [8.765, 10.079, 11.441], [11.291, 7.019, 15.118], [2.179, 2.506, 3.195], [9.443, 13.463, 1.352], [14.897, 7.718, 13.492], [11.086, 14.63, 4.798], [2.005, 10.847, 1.787], [9.776, 5.305, 3.21], [9.338, 3.143, 6.639], [7.625, 9.631, 7.704], [4.0, 8.572, 13.138], [2.285, 1.503, 8.274], [8.265, 3.615, 15.083], [11.661, 13.115, 11.165], [3.928, 10.63, 6.527], [13.046, 12.095, 2.263]], "Te": [[14.14, 13.798, 4.232], [2.724, 4.225, 8.675], [14.393, 9.812, 3.28], [0.189, 1.892, 10.318], [5.747, 15.098, 8.301], [13.479, 6.905, 8.639], [5.186, 5.629, 2.904], [7.664, 6.164, 1.43], [0.498, 1.379, 6.104], [8.324, 2.417, 2.698], [8.471, 7.931, 13.4], [12.513, 4.122, 12.054], [5.967, 1.069, 11.501], [12.167, 13.439, 13.988], [2.769, 11.446, 12.427], [12.263, 6.909, 12.106], [7.016, 14.418, 2.581], [2.97, 2.264, 13.78], [1.178, 8.652, 6.721], [14.794, 10.126, 10.344], [2.354, 12.467, 5.107], [5.04, 5.986, 13.916], [10.864, 7.935, 2.817], [2.723, 5.302, 4.771], [0.181, 1.213, 13.955], [15.001, 13.921, 8.339], [2.618, 15.055, 2.012], [11.666, 10.094, 14.991], [12.062, 9.744, 6.143], [2.233, 4.378, 1.028], [11.721, 10.101, 12.225], [5.975, 11.879, 3.241], [3.841, 13.255, 9.174], [4.509, 4.759, 11.538], [13.996, 6.825, 0.908], [4.471, 11.879, 0.429], [10.284, 11.866, 3.626], [8.24, 15.095, 5.397], [5.265, 2.262, 0.326], [12.367, 1.055, 13.807], [9.266, 7.802, 9.231], [11.737, 2.473, 5.102], [1.117, 5.267, 13.067], [11.728, 10.751, 8.665], [12.109, 0.753, 10.814], [9.018, 0.794, 14.03], [8.292, 8.916, 5.031], [2.124, 8.348, 0.275], [2.294, 7.543, 10.864], [4.412, 0.924, 6.13], [9.269, 0.684, 8.023], [14.599, 5.222, 6.704], [8.214, 6.213, 5.608], [11.075, 0.476, 2.135], [12.799, 6.256, 4.552], [8.511, 13.007, 10.06], [14.518, 2.623, 2.898], [8.715, 4.81, 12.285], [5.838, 9.656, 10.639], [3.312, 0.047, 12.065], [10.896, 4.409, 8.561], [11.057, 4.118, 0.581], [0.245, 12.292, 0.14], [6.306, 12.188, 6.045], [6.949, 3.64, 8.774], [4.704, 8.93, 4.371], [5.559, 9.355, 0.5], [8.749, 2.246, 11.296], [5.072, 7.249, 7.913], [12.221, 14.785, 8.08], [14.658, 12.869, 10.91], [8.143, 11.962, 13.589], [5.959, 3.161, 4.034]]}}, "structure_relaxed_by_dft": {"cubic_cell_side_angstrom": 15.496, "positions_angstrom": {"Sb": [[15.243, 0.048, 1.674], [15.304, 11.466, 5.919], [8.995, 10.648, 0.077], [11.499, 7.06, 7.121], [5.35, 12.513, 11.384], [13.614, 2.621, 7.856], [1.769, 7.833, 4.033], [15.233, 4.051, 0.108], [6.939, 6.249, 10.246], [2.265, 10.17, 10.095], [9.471, 12.104, 7.706], [0.001, 4.742, 10.984], [5.09, 4.459, 7.182], [6.706, 0.135, 14.108], [8.88, 10.381, 11.602], [11.525, 7.092, 0.202], [2.135, 2.614, 3.293], [9.483, 13.844, 1.586], [15.055, 7.941, 13.655], [11.15, 14.808, 5.024], [2.049, 11.146, 1.705], [9.862, 5.433, 3.46], [9.684, 3.109, 6.761], [7.591, 9.861, 7.668], [4.051, 8.846, 13.518], [2.37, 1.476, 8.668], [8.279, 4.057, 0.126], [12.018, 13.163, 11.856], [3.845, 10.46, 6.315], [13.476, 12.496, 2.338]], "Te": [[14.452, 14.143, 4.45], [2.98, 4.202, 9.068], [14.558, 10.15, 3.486], [0.248, 1.969, 10.74], [5.781, 15.076, 8.446], [13.878, 6.945, 8.932], [5.257, 6.026, 3.438], [7.824, 6.512, 1.761], [0.468, 1.376, 6.529], [8.1, 2.507, 2.695], [8.776, 8.484, 13.847], [13.081, 4.189, 12.298], [6.757, 1.442, 11.612], [12.443, 13.986, 14.567], [2.78, 11.567, 12.526], [12.482, 6.913, 12.653], [6.983, 14.732, 2.71], [3.314, 2.408, 13.589], [1.059, 8.796, 6.567], [14.881, 10.178, 10.098], [2.343, 12.605, 5.286], [5.347, 6.35, 14.28], [11.397, 7.801, 3.167], [2.851, 5.416, 5.076], [0.161, 1.287, 14.428], [15.296, 14.342, 8.608], [2.491, 0.007, 2.094], [11.897, 10.488, 0.237], [12.24, 10.003, 6.369], [2.38, 4.392, 1.043], [12.844, 10.199, 13.174], [6.066, 12.129, 3.164], [3.906, 12.973, 9.0], [4.667, 5.095, 11.95], [14.321, 7.192, 0.8], [4.141, 12.427, 0.186], [10.379, 12.199, 3.687], [8.36, 15.363, 5.659], [5.264, 2.131, 0.062], [12.87, 1.177, 14.14], [9.332, 8.012, 9.354], [12.104, 2.333, 5.409], [1.249, 5.485, 13.474], [11.525, 10.567, 8.946], [12.287, 0.357, 10.968], [9.284, 1.245, 14.542], [8.355, 9.014, 5.112], [2.105, 8.664, 0.203], [2.862, 7.525, 10.839], [4.587, 1.136, 6.542], [9.317, 0.695, 8.206], [15.016, 5.121, 7.166], [8.57, 6.382, 5.908], [11.125, 0.464, 2.442], [13.261, 6.229, 4.914], [8.346, 13.201, 10.029], [14.818, 2.705, 2.969], [8.894, 5.218, 12.6], [6.124, 9.798, 11.004], [4.031, 0.56, 11.656], [11.158, 4.473, 8.715], [11.138, 4.27, 0.647], [0.147, 12.66, 0.254], [6.178, 12.195, 5.95], [7.24, 3.747, 8.995], [4.296, 9.131, 3.768], [5.775, 10.232, 15.396], [9.659, 2.666, 12.029], [5.308, 7.208, 8.0], [12.519, 14.87, 8.348], [14.893, 12.838, 11.036], [8.833, 12.535, 13.472], [5.548, 3.154, 3.564]]}}, "run_times": ["melt and quench on a learned NEP in LAMMPS, and an anneal on PET-MAD-S 1.6, 6 runs (97 to 103 atoms): 599 to 1,339 s each on 4 vCPUs (AMD EPYC, Intel Xeon).", "r²SCAN+rVV10 relaxation in VASP, 6 runs (97 to 103 atoms): 1,219 to 2,333 s each on 16 vCPUs (AMD EPYC, Intel Xeon).", "a step, with no result, 4 runs: 64 to 6,261 s each on 16 vCPUs (AMD EPYC, Intel Xeon).", "r²SCAN+rVV10 elastic constants in VASP, 6 runs (97 to 103 atoms): 1,023 to 2,015 s each on 16 vCPUs (AMD EPYC, Intel Xeon).", "HSE06 levels in VASP, 4 runs (97 to 103 atoms): 208 to 339 s each on 16 vCPUs (AMD EPYC, Intel Xeon).", "r²SCAN optical spectrum in VASP, 4 runs (97 to 103 atoms): 397 to 529 s each on 16 vCPUs (AMD EPYC, Intel Xeon)."]}